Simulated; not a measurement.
{"material": "NiAl(110) on Re-ended ReB₂(0001) (rhenium diboride structure)", "family": "metal films on borides", "design": {"metal": "NiAl(110)", "substrate": "ReB2(0001):Re"}, "interface": "NiAl(110) on Re-ended ReB₂(0001) (rhenium diboride structure)", "metal_structure": "caesium chloride", "model": "A clean film on a clean face, at 0 K. It is strained to a common cell with at least six of its atoms to a layer, and never to a smaller one or a multiple of that, even where the two lattices match, so it usually meets the face at many different sites. The work of adhesion is the work to part them, or twice the metal's surface energy if that is less. The contact angle follows from it by the Young–Dupré equation.", "method": "r²SCAN+rVV10 with PAW at 450 eV, in the DFT code. The learned potential PET-MAD searched for the face's reconstruction and the film's placing, and DFT relaxed the lowest that it found, with the ceramic's lower half held and the film's outer layers rigid. There is no dipole correction. Each material's crystal and surface energy, and an insulator's band edges, were calculated once beforehand, and aren't among this design's timed runs.", "check_against_measurements": {"summary": "The work of adhesion was compared with published wetting, mostly read at second hand (Samsonov 1973, Passerone 2006 and 2007, and others). Nearly all is of liquid drops, whose works were divided by 0.78, the median ratio of the liquids' measured tensions to the calculated surface energies. On 18 pairs, changes were 1.21 J/m² off, against 1.36 for predicting none. All 18 were calculated to wet fully, though 13 were measured at over 90°, perhaps on oxidised faces. Each value is then twice the metal's surface energy, whatever the substrate. With one disputed pair, Cu on TiB₂, the method is no better than predicting no change. The height is unchecked. Those pairs are all on TiB₂, ZrB₂ and HfB₂, so the other borides are unchecked, as are films of Sb, Bi and compounds.", "properties": {"work of adhesion": {"bar": "missed, with an error in a change of 1.21 J/m² where at most 0.45 was allowed, and 55% of signs right where 80% were needed", "least_change_taken_as_resolved": "1.3 J/m²"}}}, "warnings": ["This face's ending names its highest atoms, or an ionic crystal's highest cation, which needn't make up its whole outer plane.", "The film is perfectly ordered, and none of its elements is let gather at a face. Its contact angle is only formal."], "work_of_adhesion_J_per_m2": 4.0, "work_to_part_J_per_m2": 4.35, "work_to_part_before_sides_relax_J_per_m2": 4.79, "work_to_part_by_PET_MAD_J_per_m2": 4.38, "given_back_as_sides_relax_J_per_m2": {"film": 0.28, "ceramic": 0.17}, "contact_angle_degrees": 0, "metal_surface_energy_J_per_m2": 2.0, "ceramic_surface_energy_mean_of_both_faces_J_per_m2": 4.27, "first_layer_above_highest_ceramic_atom_angstrom": 2.18, "first_layer_to_nearest_ceramic_atom": {"Al–Re": {"least_angstrom": 2.49, "mean_angstrom": 2.56, "film_atoms": 6, "film_atoms_near_the_least": 6, "near_means_within_angstrom": 0.35}, "Al–B": {"least_angstrom": 3.65, "mean_angstrom": 3.77, "film_atoms": 6, "film_atoms_near_the_least": 6, "near_means_within_angstrom": 0.35}, "Ni–Re": {"least_angstrom": 2.46, "mean_angstrom": 2.54, "film_atoms": 6, "film_atoms_near_the_least": 6, "near_means_within_angstrom": 0.35}, "Ni–B": {"least_angstrom": 3.69, "mean_angstrom": 3.81, "film_atoms": 6, "film_atoms_near_the_least": 6, "near_means_within_angstrom": 0.35}}, "in_the_top_angstrom_of_a_cell_of_the_bare_face": "1 Re", "area_angstrom2": 72.7, "film_principal_strains": [0.0349, 0.014], "angle_as_laid_between_film_shortest_in_plane_bond_and_face_shortest_repeat_degrees": 19.1, "k_mesh": [5, 2, 1], "crystals": ["ReB₂ is indexed in P63/mmc, with a = 2.897 Å, c = 7.457 Å, as DFT relaxed it. It started from the Crystallography Open Database's entry 2310090, which PET-MAD relaxed first.", "NiAl is indexed in Pm-3m, with a = 2.857 Å, as DFT relaxed it. It started from the Crystallography Open Database's entry 9008802, which PET-MAD relaxed first."], "structure_relaxed_by_PET_MAD": {"cell_angstrom": [[4.346, -2.509, 0.0], [7.243, 12.545, 0.0], [0.0, 0.0, 32.047]], "elements": ["Re", "Re", "Re", "Re", "Re", "Re", "Re", "Re", "Re", "Re", "B", "B", "B", "B", "B", "B", "B", "B", "B", "B", "B", "B", "B", "B", "B", "B", "B", "B", "B", "B", "Re", "Re", "Re", "Re", "Re", "Re", "Re", "Re", "Re", "Re", "B", "B", "B", "B", "B", "B", "B", "B", "B", "B", "B", "B", "B", "B", "B", "B", "B", "B", "B", "B", "Re", "Re", "Re", "Re", "Re", "Re", "Re", "Re", "Re", "Re", "B", "B", "B", "B", "B", "B", "B", "B", "B", "B", "B", "B", "B", "B", "B", "B", "B", "B", "B", "B", "Re", "Re", "Re", "Re", "Re", "Re", "Re", "Re", "Re", "Re", "B", "B", "B", "B", "B", "B", "B", "B", "B", "B", "B", "B", "B", "B", "B", "B", "B", "B", "B", "B", "Al", "Al", "Al", "Al", "Al", "Al", "Ni", "Ni", "Ni", "Ni", "Ni", "Ni", "Al", "Al", "Al", "Al", "Al", "Al", "Ni", "Ni", "Ni", "Ni", "Ni", "Ni", "Al", "Al", "Al", "Al", "Al", "Al", "Ni", "Ni", "Ni", "Ni", "Ni", "Ni", "Al", "Al", "Al", "Al", "Al", "Al", "Ni", "Ni", "Ni", "Ni", "Ni", "Ni"], "positions_angstrom": [[8.653, 6.727, 18.287], [7.263, 9.09, 18.335], [7.17, 4.192, 18.306], [5.786, 6.737, 18.331], [5.802, 1.559, 18.309], [4.411, 4.196, 18.313], [4.303, -0.819, 18.351], [2.963, 1.68, 18.293], [10.26, 9.26, 18.293], [1.323, -0.816, 18.287], [7.229, 5.849, 16.883], [5.781, 8.374, 16.87], [5.794, 3.308, 16.876], [4.329, 5.856, 16.892], [4.346, 0.822, 16.847], [2.928, 3.335, 16.868], [2.871, -1.647, 16.875], [1.445, 0.856, 16.89], [8.719, 8.371, 16.868], [7.234, 10.824, 16.852], [8.694, 6.687, 16.136], [7.244, 9.187, 16.147], [7.238, 4.174, 16.144], [5.781, 6.689, 16.153], [5.805, 1.662, 16.144], [4.35, 4.18, 16.143], [4.339, -0.833, 16.15], [2.897, 1.67, 16.135], [10.135, 9.2, 16.135], [1.445, -0.836, 16.136], [7.239, 5.852, 14.63], [5.794, 8.358, 14.628], [5.796, 3.338, 14.625], [4.345, 5.853, 14.632], [4.347, 0.832, 14.625], [2.902, 3.344, 14.625], [2.896, -1.671, 14.627], [1.445, 0.838, 14.628], [8.692, 8.362, 14.624], [7.241, 10.866, 14.626], [8.689, 6.688, 13.112], [7.241, 9.196, 13.11], [7.242, 4.18, 13.114], [5.792, 6.688, 13.114], [5.795, 1.67, 13.11], [4.346, 4.18, 13.112], [4.344, -0.838, 13.111], [2.895, 1.671, 13.111], [10.138, 9.199, 13.111], [1.446, -0.837, 13.112], [7.241, 5.853, 12.398], [5.792, 8.361, 12.397], [5.793, 3.344, 12.396], [4.344, 5.853, 12.399], [4.344, 0.835, 12.396], [2.896, 3.344, 12.396], [2.895, -1.674, 12.397], [1.447, 0.835, 12.398], [8.69, 8.362, 12.396], [7.241, 10.872, 12.396], [8.692, 6.691, 10.878], [7.243, 9.2, 10.878], [7.243, 4.182, 10.878], [5.794, 6.691, 10.878], [5.794, 1.673, 10.878], [4.346, 4.182, 10.878], [4.346, -0.836, 10.878], [2.897, 1.673, 10.878], [10.14, 9.2, 10.878], [1.449, -0.836, 10.878], [7.243, 5.854, 9.368], [5.795, 8.363, 9.368], [5.795, 3.345, 9.368], [4.346, 5.854, 9.368], [4.346, 0.836, 9.368], [2.898, 3.345, 9.368], [2.898, -1.673, 9.368], [1.449, 0.836, 9.368], [8.692, 8.363, 9.368], [7.243, 10.872, 9.368], [8.692, 6.69, 8.676], [7.244, 9.2, 8.676], [7.244, 4.182, 8.676], [5.795, 6.69, 8.676], [5.795, 1.672, 8.676], [4.346, 4.182, 8.676], [4.346, -0.837, 8.676], [2.898, 1.672, 8.676], [10.141, 9.2, 8.676], [1.449, -0.837, 8.676], [7.244, 5.854, 7.167], [5.795, 8.363, 7.167], [5.795, 3.345, 7.167], [4.347, 5.854, 7.167], [4.347, 0.836, 7.167], [2.898, 3.345, 7.167], [10.141, 10.872, 7.167], [1.45, 0.836, 7.167], [8.693, 8.363, 7.167], [7.244, 10.872, 7.167], [7.244, 7.526, 5.5], [5.795, 10.036, 5.5], [5.795, 5.017, 5.5], [4.347, 7.526, 5.5], [4.347, 2.508, 5.5], [2.898, 5.017, 5.5], [2.898, -0.001, 5.5], [1.45, 2.508, 5.5], [8.693, 10.036, 5.5], [7.244, 12.545, 5.5], [5.796, 6.69, 5.547], [8.693, 6.69, 5.547], [4.347, 4.181, 5.547], [7.244, 4.181, 5.547], [2.898, 1.672, 5.547], [5.796, 1.672, 5.547], [8.693, 11.708, 5.547], [4.347, -0.837, 5.547], [7.244, 9.199, 5.547], [10.142, 9.199, 5.547], [9.883, 5.945, 20.487], [10.092, 2.809, 20.518], [13.62, 6.217, 20.53], [13.252, 12.062, 20.496], [13.991, 9.182, 20.536], [17.504, 12.777, 20.54], [11.856, 4.532, 20.567], [8.109, 4.191, 20.613], [11.687, 7.795, 20.553], [15.686, 11.04, 20.526], [11.589, 10.232, 20.544], [15.041, 13.694, 20.534], [11.806, 6.111, 22.52], [12.123, 3.138, 22.543], [11.612, 9.009, 22.6], [15.45, 12.36, 22.543], [15.755, 9.404, 22.524], [15.245, 15.238, 22.518], [9.946, 4.379, 22.508], [17.442, 14.029, 22.596], [9.636, 7.356, 22.528], [13.57, 10.639, 22.519], [13.786, 7.74, 22.528], [13.27, 13.623, 22.513], [9.804, 5.864, 24.526], [10.045, 2.937, 24.526], [13.908, 6.282, 24.526], [13.426, 12.137, 24.526], [13.667, 9.21, 24.526], [17.53, 12.555, 24.526], [11.977, 4.61, 24.526], [7.872, 4.192, 24.526], [11.736, 7.537, 24.526], [15.598, 10.882, 24.526], [11.494, 10.464, 24.526], [15.357, 13.81, 24.526], [11.856, 6.073, 26.547], [12.098, 3.146, 26.547], [11.615, 9.001, 26.547], [15.478, 12.346, 26.547], [15.719, 9.419, 26.547], [15.236, 15.273, 26.547], [9.925, 4.401, 26.547], [17.409, 14.019, 26.547], [9.683, 7.328, 26.547], [13.546, 10.673, 26.547], [13.788, 7.746, 26.547], [13.305, 13.601, 26.547]]}, "structure_relaxed_by_DFT": {"cell_angstrom": [[4.346, -2.509, 0.0], [7.243, 12.545, 0.0], [0.0, 0.0, 32.047]], "elements": ["Re", "Re", "Re", "Re", "Re", "Re", "Re", "Re", "Re", "Re", "B", "B", "B", "B", "B", "B", "B", "B", "B", "B", "B", "B", "B", "B", "B", "B", "B", "B", "B", "B", "Re", "Re", "Re", "Re", "Re", "Re", "Re", "Re", "Re", "Re", "B", "B", "B", "B", "B", "B", "B", "B", "B", "B", "B", "B", "B", "B", "B", "B", "B", "B", "B", "B", "Re", "Re", "Re", "Re", "Re", "Re", "Re", "Re", "Re", "Re", "B", "B", "B", "B", "B", "B", "B", "B", "B", "B", "B", "B", "B", "B", "B", "B", "B", "B", "B", "B", "Re", "Re", "Re", "Re", "Re", "Re", "Re", "Re", "Re", "Re", "B", "B", "B", "B", "B", "B", "B", "B", "B", "B", "B", "B", "B", "B", "B", "B", "B", "B", "B", "B", "Al", "Al", "Al", "Al", "Al", "Al", "Ni", "Ni", "Ni", "Ni", "Ni", "Ni", "Al", "Al", "Al", "Al", "Al", "Al", "Ni", "Ni", "Ni", "Ni", "Ni", "Ni", "Al", "Al", "Al", "Al", "Al", "Al", "Ni", "Ni", "Ni", "Ni", "Ni", "Ni", "Al", "Al", "Al", "Al", "Al", "Al", "Ni", "Ni", "Ni", "Ni", "Ni", "Ni"], "positions_angstrom": [[8.646, 6.727, 18.28], [7.25, 9.107, 18.304], [7.175, 4.211, 18.295], [5.771, 6.747, 18.314], [5.804, 1.544, 18.284], [4.423, 4.21, 18.295], [4.314, -0.823, 18.331], [2.958, 1.677, 18.276], [10.273, 9.245, 18.271], [1.325, -0.82, 18.265], [7.223, 5.851, 16.853], [5.776, 8.382, 16.839], [5.796, 3.303, 16.857], [4.323, 5.858, 16.859], [4.346, 0.824, 16.819], [2.934, 3.336, 16.838], [2.869, -1.652, 16.848], [1.453, 0.854, 16.862], [8.722, 8.372, 16.847], [7.235, 10.82, 16.818], [8.69, 6.694, 16.12], [7.246, 9.183, 16.126], [7.232, 4.174, 16.131], [5.776, 6.694, 16.134], [5.81, 1.664, 16.123], [4.356, 4.182, 16.132], [4.341, -0.839, 16.133], [2.898, 1.67, 16.115], [10.134, 9.204, 16.111], [1.45, -0.833, 16.11], [7.233, 5.854, 14.607], [5.789, 8.364, 14.604], [5.794, 3.334, 14.606], [4.344, 5.855, 14.605], [4.351, 0.832, 14.604], [2.904, 3.342, 14.6], [2.898, -1.67, 14.603], [1.448, 0.842, 14.605], [8.693, 8.365, 14.601], [7.239, 10.864, 14.6], [8.688, 6.69, 13.101], [7.242, 9.198, 13.097], [7.243, 4.183, 13.103], [5.792, 6.689, 13.098], [5.798, 1.669, 13.097], [4.348, 4.184, 13.1], [4.346, -0.836, 13.095], [2.9, 1.674, 13.098], [10.141, 9.2, 13.097], [1.448, -0.836, 13.099], [7.242, 5.854, 12.372], [5.792, 8.363, 12.372], [5.795, 3.346, 12.371], [4.345, 5.855, 12.374], [4.346, 0.837, 12.371], [2.899, 3.346, 12.37], [2.897, -1.672, 12.37], [1.449, 0.836, 12.37], [8.69, 8.363, 12.371], [7.242, 10.873, 12.371], [8.692, 6.691, 10.878], [7.243, 9.2, 10.878], [7.243, 4.182, 10.878], [5.794, 6.691, 10.878], [5.794, 1.673, 10.878], [4.346, 4.182, 10.878], [4.346, -0.836, 10.878], [2.897, 1.673, 10.878], [10.14, 9.2, 10.878], [1.449, -0.836, 10.878], [7.243, 5.854, 9.368], [5.795, 8.363, 9.368], [5.795, 3.345, 9.368], [4.346, 5.854, 9.368], [4.346, 0.836, 9.368], [2.898, 3.345, 9.368], [2.898, -1.673, 9.368], [1.449, 0.836, 9.368], [8.692, 8.363, 9.368], [7.243, 10.872, 9.368], [8.692, 6.69, 8.676], [7.244, 9.2, 8.676], [7.244, 4.182, 8.676], [5.795, 6.69, 8.676], [5.795, 1.672, 8.676], [4.346, 4.182, 8.676], [4.346, -0.837, 8.676], [2.898, 1.672, 8.676], [10.141, 9.2, 8.676], [1.449, -0.837, 8.676], [7.244, 5.854, 7.167], [5.795, 8.363, 7.167], [5.795, 3.345, 7.167], [4.347, 5.854, 7.167], [4.347, 0.836, 7.167], [2.898, 3.345, 7.167], [10.141, 10.872, 7.167], [1.45, 0.836, 7.167], [8.693, 8.363, 7.167], [7.244, 10.872, 7.167], [7.244, 7.526, 5.5], [5.795, 10.036, 5.5], [5.795, 5.017, 5.5], [4.347, 7.526, 5.5], [4.347, 2.508, 5.5], [2.898, 5.017, 5.5], [2.898, -0.001, 5.5], [1.45, 2.508, 5.5], [8.693, 10.036, 5.5], [7.244, 12.545, 5.5], [5.796, 6.69, 5.547], [8.693, 6.69, 5.547], [4.347, 4.181, 5.547], [7.244, 4.181, 5.547], [2.898, 1.672, 5.547], [5.796, 1.672, 5.547], [8.693, 11.708, 5.547], [4.347, -0.837, 5.547], [7.244, 9.199, 5.547], [10.142, 9.199, 5.547], [9.888, 5.964, 20.485], [10.079, 2.824, 20.515], [13.614, 6.228, 20.501], [13.257, 12.058, 20.487], [13.974, 9.204, 20.514], [17.492, 12.784, 20.507], [11.844, 4.513, 20.549], [8.105, 4.225, 20.573], [11.694, 7.82, 20.487], [15.695, 11.056, 20.496], [11.572, 10.238, 20.529], [15.029, 13.706, 20.483], [11.799, 6.123, 22.472], [12.12, 3.142, 22.514], [11.611, 9.002, 22.562], [15.442, 12.371, 22.503], [15.754, 9.412, 22.484], [15.245, 15.243, 22.469], [9.944, 4.381, 22.48], [17.446, 14.03, 22.565], [9.626, 7.373, 22.506], [13.567, 10.637, 22.493], [13.792, 7.738, 22.498], [13.265, 13.645, 22.474], [9.802, 5.871, 24.476], [10.044, 2.944, 24.476], [13.907, 6.289, 24.476], [13.424, 12.144, 24.476], [13.665, 9.216, 24.476], [17.528, 12.562, 24.476], [11.975, 4.616, 24.476], [7.871, 4.198, 24.476], [11.734, 7.544, 24.476], [15.597, 10.889, 24.476], [11.493, 10.471, 24.476], [15.356, 13.816, 24.476], [11.855, 6.08, 26.496], [12.096, 3.153, 26.496], [11.613, 9.007, 26.496], [15.476, 12.353, 26.496], [15.718, 9.425, 26.496], [15.235, 15.28, 26.496], [9.923, 4.407, 26.496], [17.408, 14.025, 26.496], [9.682, 7.334, 26.496], [13.545, 10.68, 26.496], [13.786, 7.753, 26.496], [13.303, 13.607, 26.496]]}, "work_of_adhesion_is_capped": "The calculated work to part is larger than the metal's own work of cohesion, so the work of adhesion is the latter. The work to part is the interface's, and a margin of under about 0.1 J/m² doesn't settle which would break first.", "run_times": ["search of a film's placings with PET-MAD (168 atoms): 143 s on 16 vCPUs (AMD EPYC).", "r²SCAN+rVV10 relaxation of a slab, 5 runs (48 to 168 atoms): 83 to 302 s each on 16 vCPUs (AMD EPYC, Intel Xeon)."]}